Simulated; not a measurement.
{"formula": "Ba2Ru3O10", "space_group": "C2/m", "property": "Bader charges", "method": {"name": "r²SCAN, with Bader's analysis of the density", "program": "our DFT code", "known_error": "In our tests on over 100 crystals, our DFT code's and VASP's mean charges of an element differed by 0.01 e in the median, and by about 0.3 e at most, in perchlorates, where our DFT code's match a calculation with all the electrons."}, "notes": ["Sites are numbered by element in the order of the structure's list, and are given only where an element's atoms differ by 0.05 e or more.", "A Bader charge is not an oxidation state: in a salt it's usually smaller, and in an alloy it also counts how the atoms share the space.", "Our own script averages the atoms' charges, and gives any maximum of the density on a bond between two like atoms of a non-metal or metalloid to those atoms.", "Electrons between the atoms, as in an electride, count as an atom's unless the density has a maximum there.", "The remaining notes are on the crystal's structure and ground state.", "Without a U, r²SCAN can turn an insulating oxide or halide with moments into a metal.", "r²SCAN can give a metal moments that are too large, or that the real one lacks, and can choose the wrong order."], "caution": "The crystal's structure or ground state is in some doubt; see the notes after the results.", "values": {"mean_charges_e": {"Ba": 1.66, "Ru": 2.14, "O": -0.97}, "charges_of_unlike_sites_e": {"Ru1": 2.02, "Ru2": 2.13, "Ru3": 2.26, "O1": -1.09, "O2": -1.02, "O3": -0.89, "O4": -0.94, "O5": -1.06, "O6": -0.96, "O7": -1.0, "O8": -0.88}, "mean_basin_volumes_Å3": {"Ba": 21.9, "Ru": 9.7, "O": 12.2}}, "structure": {"cell": {"a": 18.344, "b": 5.856, "c": 7.826, "beta": 112.14}, "sites": [["Ba", "4i", 0.1117, 0, 0.7279], ["Ba", "4i", 0.2133, 0, 0.2988], ["Ru", "4g", 0, 0.2603, 0], ["Ru", "4i", 0.3189, 0, 0.9822], ["Ru", "4i", 0.4184, 0, 0.5259], ["O", "4e", 0.25, 0.25, 0], ["O", "4h", 0, 0.2951, 0.5], ["O", "4i", 0.0198, 0, 0.1616], ["O", "4i", 0.269, 0, 0.7324], ["O", "4i", 0.3633, 0, 0.2625], ["O", "4i", 0.4747, 0, 0.8042], ["O", "8j", 0.1082, 0.2657, 0.0191], ["O", "8j", 0.1367, 0.2599, 0.4566]], "relaxed_in": "r²SCAN", "starting_structure": "a calculated one from the Alexandria database"}, "ground_state": {"method": "r²SCAN", "program": "our DFT code", "energy_above_hull_meV_per_atom": 24, "magnetic_order": "ferrimagnetic"}, "notes_on_the_results": {"notes": ["The remaining notes are on the crystal's structure and ground state.", "In its magnetic order, a distortion strains the crystal by up to 0.5% and shifts atoms by up to 0.08 Å, which is averaged out in the structure that is given.", "The ground state leaves out spin–orbit coupling, which is strong on Ru, and can change or remove the moments, and with them the order and any gap."]}, "run_times": {"this_property": ["Our DFT code, r²SCAN single point with Bader charges (60 atoms, 5×5×5 k-mesh, spin-polarised): 20 min on 16 vCPUs (AMD EPYC)."]}}